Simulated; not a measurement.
{"formula": "Eu2SiS4", "space_group": "P2_1/m", "property": "orbital make-up of the electronic states", "method": {"name": "r²SCAN, with Löwdin's projections of the states", "program": "our DFT code", "known_error": "In our tests on 61 crystals, our DFT code and VASP agreed within 0.05 eV on a centre and 1 point on a share nine times in ten, but another choice of orbitals often changes a share by 10 to 60% of itself, and typically moves a centre by 0.1 eV, or by 0.3 for an early metal's d and 0.7 for a metal's p."}, "notes": ["Our DFT code projects the states on free atoms' orbitals, made orthogonal by Löwdin's method, and our own script averages over energy, so counts and shares are approximate.", "A shell's centre is the mean energy of the middle 80% of its filled states, over all its element's atoms, and its marks are the means around their 10% and 90% points. Its count includes its share of the bonds, so a formally empty shell has one too.", "Energies are from the valence-band top, and states are counted down to −12 eV, or −17 for Eu 5d, Si 3p and S 3p. A shell may have gaps between its marks, so its centre is a mean and needn't be a level. Weight in a distant band can pull a mark far out, and the centre too.", "The shares of the highest filled and the lowest empty state are means over any states that are degenerate with them. Those within 0.3 eV can differ, since a flatter band nearby can outweigh that state.", "The rest of the states lies in shells that aren't named, such as most elements' outer s, or in no orbital, as between the atoms. Most metals' empty p shells aren't projected on, so their neighbours' counts and shares take in part of that weight.", "The d shell of Eu is wide enough to take in part of the neighbours' states, so its weight in the filled states can be too high.", "These states are calculated without spin–orbit coupling, which would split Eu 4f.", "The remaining notes are on the crystal's structure and ground state.", "r²SCAN can make the volume of a compound of divalent Eu 5% too small.", "r²SCAN puts europium's filled 4f states too high, so the real gap may be much wider than r²SCAN's.", "r²SCAN can choose the wrong magnetic order, or give one to a crystal that really has none."], "structure": {"cell": {"a": 6.547, "b": 6.584, "c": 8.09, "beta": 108.09}, "sites": [["Eu", "2e", 0.2175, 0.25, 0.0503], ["Eu", "2e", 0.2713, 0.25, 0.5693], ["Si", "2e", 0.7762, 0.25, 0.2012], ["S", "2e", 0.5821, 0.25, 0.3685], ["S", "2e", 0.6067, 0.25, 0.9317], ["S", "4f", 0.009, -0.0003, 0.7391]], "relaxed_in": "r²SCAN", "starting_structure": "a measured one from the Crystallography Open Database"}, "values": {"filled_shells": {"Eu 5d": {"electrons_per_atom": 1.3, "centre_eV": null, "lower_mark_eV": null, "upper_mark_eV": -3.0}, "Eu 4f": {"electrons_per_atom": 7.0, "centre_eV": -0.23, "lower_mark_eV": -0.4, "upper_mark_eV": -0.1}, "Si 3p": {"electrons_per_atom": 2.2, "centre_eV": null, "lower_mark_eV": null, "upper_mark_eV": -5.5}, "S 3p": {"electrons_per_atom": 4.7, "centre_eV": -4.43, "lower_mark_eV": -6.9, "upper_mark_eV": -3.1}}, "shares_within_0.3_eV_of_the_valence_band_top_percent": {"Eu 4f": 98, "S 3p": 1, "Eu 5d": 1}, "shares_within_0.3_eV_of_the_conduction_band_bottom_percent": {"Eu 5d": 68, "Eu 4f": 11, "S 3p": 8, "Si 3p": 4, "the rest": 9}, "shares_of_the_highest_filled_state_percent": {"Eu 4f": 95, "S 3p": 4, "Eu 5d": 1}, "shares_of_the_lowest_empty_state_percent": {"Eu 5d": 69, "Eu 4f": 13, "S 3p": 7, "Si 3p": 3, "the rest": 8}, "other_spins_edge_below_the_valence_band_top_eV": 2.49, "other_spins_edge_above_the_conduction_band_bottom_eV": 0.48, "top_and_bottom_have_opposite_spins": false}, "ground_state": {"method": "r²SCAN", "program": "our DFT code", "energy_above_hull_meV_per_atom": 0, "magnetic_order": "ferromagnetic"}, "notes_on_the_results": {"notes": ["Part of Eu 5d lies far down, among the s bands, which pull its lower mark down to −14.7 eV, and can pull its centre too, which comes out at −6.18 eV, so neither is given as a value.", "Part of Si 3p lies far down, among the s bands, which pull its lower mark down to −14.5 eV, and can pull its centre too, which comes out at −8.86 eV, so neither is given as a value."]}, "run_times": {"this_property": ["Our DFT code, r²SCAN single point with density of states (14 atoms, 100 k-points, 648-point k-mesh for the density of states, spin-polarised): 72 s on 16 vCPUs (AMD EPYC)."]}}